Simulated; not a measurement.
{"formula": "Ca2VO3", "space_group": "P-3m1", "property": "surface energy and band edges", "of": {"face": "(1 0 -1 2)", "termination": "Ca2VO3, with Ca2VO3 at 2.31 Å beneath it as cut"}, "method": {"name": "r²SCAN+U (U = 1 eV on V) on a slab, with HSE06 for the band edges that are marked so", "program": "dft", "known_error": "Magnets with a gap are untested, and on ten faces of other crystals ionisation energies were on average 0.8 eV too low in r²SCAN and 0.4 eV off in HSE06, and up to 1.7 and 1.1 too low. No slab in those tests had a U."}, "notes": ["The slab was started in the crystal's magnetic order, and no other was tried at the face.", "The band edges are the crystal's own, and leave out the face's states in the gap.", "The moments are sizes, for each element's outermost atoms, however deep those lie. Each is within a sphere whose radius is about 0.4 of its atom's shortest bond, so a change in that bond at the face changes the value by that alone.", "The cut breaks 12.5 Ca–O (2.35 to 2.36 Å) and 6.3 V–O (2.21 Å) bonds per nm², for the two new faces together.", "With a U, the d or f electrons at a face may have several states, and no other was sought.", "The slab is bare and stoichiometric. A learned potential (PET-OMat) chose its cut and starting positions, from which r²SCAN+U relaxed it, with its middle held. A reconstruction may have been missed.", "The remaining notes are on the crystal's structure and ground state.", "In our tests on oxides, the gap in r²SCAN with a U missed measured ones by 0.5 eV on average, and was about as often too wide as too narrow.", "r²SCAN+U can choose the wrong magnetic order, or give one to a crystal that really has none."], "caution": "Some of these results are doubtful; see the notes after them.", "structure": {"cell": {"a": 3.285, "c": 7.888}, "sites": [["Ca", "2d", "1/3", "2/3", 0.3215], ["V", "1a", 0, 0, 0], ["O", "1b", 0, 0, 0.5], ["O", "2d", "1/3", "2/3", 0.8547]], "relaxed_in": "r²SCAN+U (U = 1 eV on V)", "starting_structure": "a calculated one from the Open Quantum Materials Database", "slab": {"atoms": 120, "thickness_A": 23.1, "surface_cell": {"a": 6.56, "b": 9.74, "gamma": 90.0}}}, "values": {"surface_energy_J_per_m2": 0.92, "ionisation_energy_eV": 2.03, "electron_affinity_eV": -0.29, "ionisation_energy_hse06_eV": 2.4, "electron_affinity_hse06_eV": -0.73, "gap_at_face_eV": 1.16, "empty_surface_states_below_conduction_bottom_eV": 1.16, "tensile_surface_stress_averaged_over_directions_N_per_m": 2.2, "outer_atoms_move_out_from_slab_middle_A": {"O": {"least": -0.07, "greatest": 0.03}, "Ca": 0.04, "V": -0.16}, "moment_within_spheres_of_topmost_atoms_μB": {"V": 2.17}, "their_moment_within_spheres_in_the_crystal_μB": {"V": 2.22}}, "ground_state": {"method": "r²SCAN+U", "program": "dft", "energy_above_hull_meV_per_atom": 27, "magnetic_order": "antiferromagnetic"}, "notes_on_the_results": {"notes": ["The lowest of the face's empty states lies only 0.87 eV under the vacuum level, and so may reach well outside the face.", "The remaining notes are on the crystal's structure and ground state.", "The lowest calculated mixture of competing phases rests on the fitted energy of V, with which that metal's compounds are usually off by 0.1 eV for each of its atoms, and seldom by over 0.3. Alloys and other metal-rich compounds of V are left out in r²SCAN+U, and one of them might lower the mixture.", "A non-collinear magnetic order, of which none was calculated, is likely to be lower.", "In its magnetic order, a distortion shifts atoms by up to 0.03 Å, which is averaged out in the structure that is given."]}, "run_times": {"this_property": ["The learned potential PET-OMat, first guess at the structure, which DFT may not use (24 atoms): 17 s on 4 vCPUs (AMD EPYC).", "The learned potential PET-OMat, screening and relaxations of candidate slabs, 4 runs: from 50 s (at most 96 atoms, 1 face) to 3.3 min (at most 96 atoms, 9 faces) on 16 vCPUs (AMD EPYC), summing to 8.4 min.", "r²SCAN+U relaxation in a fixed cell, 6 runs (spin-polarised, cell with vacuum): from 48 s (72 atoms, 6 k-points, 5 steps) to 9.7 min (144 atoms, 8 k-points, 9 steps) on 16 vCPUs (AMD EPYC), summing to 19 min.", "r²SCAN+U single point, 12 runs (spin-polarised): from 13 s (24 atoms, 72 k-points) to 7.5 min (144 atoms, 10 k-points, cell with vacuum) on 16 vCPUs (AMD EPYC), summing to 22 min.", "r²SCAN+U single point with band energies, 3 runs (spin-polarised): from 8 s (24 atoms, 36 k-points, bands at 1 k-point) to 5.2 min (120 atoms, 12 k-points, bands at 17 k-points, cell with vacuum) on 16 vCPUs (AMD EPYC), summing to 8.8 min.", "HSE06 single point with band energies (24 atoms, 36 k-points, bands at 3 k-points, spin-polarised): 47 s on 16 vCPUs (AMD EPYC).", "HSE06 single point, 3 runs (spin-polarised, cell with vacuum): from 2.3 min (72 atoms, 4 k-points) to 10 min (96 atoms, 3 k-points) on 16 vCPUs (AMD EPYC), summing to 18 min.", "Together these used 20 vCPU-hours.", "These runs were for 3 cuts of its faces together."]}}